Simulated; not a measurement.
{"formula": "C14H11ClN2O", "space_group": "P-1", "property": "effective masses", "method": {"name": "r²SCAN+rVV10 without spin–orbit coupling or phonons, as the bare bands' conductivity masses, averaged over each edge's carriers at 300 K", "program": "The DFT code and BoltzTraP2 26.3.1"}, "notes": ["A carrier's mass is the harmonic mean over directions.", "The distance to the next band is the least at one k-point, among the states within 0.1 eV of the edge.", "A density-of-states mass gives the effective density of states at 300 K, and can lie under the conductivity mass where a band isn't parabolic.", "Coordinates of k are in the reciprocal axes of the conventional cell.", "The remaining notes are on the crystal's structure and ground state.", "In a crystal of molecules, the gap in r²SCAN+rVV10 was typically 35 to 45% narrower than by G₀W₀ in our tests."], "caution": "Some of these results are doubtful; see the notes after them.", "structure": {"cell": {"a": 5.708, "b": 8.177, "c": 12.709, "alpha": 74.13, "beta": 88.62, "gamma": 85.6}, "sites": [["C", "2i", 0.0228, 0.4769, 0.3487], ["C", "2i", 0.0313, 0.3606, 0.6387], ["C", "2i", 0.1325, 0.598, 0.703], ["C", "2i", 0.2135, 0.9149, 0.871], ["C", "2i", 0.2415, 0.2713, 0.6798], ["C", "2i", 0.3051, 0.092, 0.6704], ["C", "2i", 0.308, 0.7882, 0.9602], ["C", "2i", 0.3188, 0.2262, 0.1312], ["C", "2i", 0.3447, 0.5094, 0.7428], ["C", "2i", 0.3556, 0.9649, 0.7805], ["C", "2i", 0.398, 0.3466, 0.7318], ["C", "2i", 0.4113, 0.102, 0.2209], ["C", "2i", 0.4507, 0.9213, 0.3823], ["C", "2i", 0.4622, 0.2811, 0.0399], ["H", "2i", -0.0062, 0.0096, 0.6432], ["H", "2i", 0.0358, 0.9704, 0.8738], ["H", "2i", 0.0895, 0.6953, 0.4036], ["H", "2i", 0.0897, 0.7249, 0.7116], ["H", "2i", 0.1885, 0.4089, 0.3793], ["H", "2i", 0.141, 0.2826, 0.1313], ["H", "2i", 0.2742, 0.8672, 0.5267], ["H", "2i", 0.3942, 0.3781, 0.969], ["H", "2i", 0.4678, 0.567, 0.783], ["H", "2i", 0.4379, 0.7226, 0.2357], ["H", "2i", 0.4539, 0.2404, 0.4732], ["O", "2i", 0.1467, 0.0384, 0.6045], ["N", "2i", 0.2959, 0.0289, 0.3202], ["N", "2i", 0.409, 0.828, 0.4834], ["Cl", "2i", 0.1305, 0.712, 0.0739]], "relaxed_in": "r²SCAN+rVV10", "starting_structure": "a measured one from the Crystallography Open Database"}, "values": {"electron_mass_mₑ": 5.1, "electron_masses_by_direction_mₑ": {"at 17° from the normal to the ab plane": 2.1, "at 22° from [1−10]": 10, "at 17° from a": 36}, "electron_density_of_states_mass_mₑ": 8.7, "effective_density_of_conduction_states_at_300_K_per_cm3": 6.4e+20, "conduction_bottom_at": "zone-boundary point k = (0.5, 0.5, 0)", "distance_to_the_next_conduction_band_eV": 0.08, "hole_mass_mₑ": 13, "hole_masses_by_direction_mₑ": {"at 13° from the normal to the ab plane": 5.9, "at 10° from the normal to the bc plane": 24, "at 11° from b": 42}, "hole_density_of_states_mass_mₑ": 11, "effective_density_of_valence_states_at_300_K_per_cm3": 8.9e+20, "valence_top_at": "near k = (0.42, −0.22, 0.37)", "distance_to_the_next_valence_band_eV": 0.02}, "ground_state": {"method": "r²SCAN+rVV10", "program": "dft", "energy_above_hull_meV_per_atom": 247, "magnetic_order": "none"}, "notes_on_the_results": {"notes": ["HSE06 puts the valence top at zone-boundary point k = (0.5, 0, 0.5), so the holes' masses may differ from these."], "on_the_method": {"known_error": "We have no test on crystals of molecules or on bands as narrow as its electrons' and holes', whose masses depend strongly on the functional, and whose real carriers often hop as small polarons."}}, "run_times": {"this_property": ["r²SCAN+rVV10 single point with band energies, 6 runs (58 atoms, 24 k-points): from 7 s (bands at 1 k-point) to 47 s (bands at 320 k-points) on 16 vCPUs, summing to 2.7 min.", "BoltzTraP2, band interpolation and Boltzmann transport (58 atoms, 4 bands, 562 irreducible k-points): 4 s on 4 vCPUs (AMD EPYC).", "Together these used 44 vCPU-minutes."]}}